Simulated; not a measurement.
{"formula": "Cs2IrCl6", "space_group": "Fm-3m", "property": "a calculation that gave no result", "of": {"calculation": "an absorption spectrum", "settings": {"gap": "HSE06", "wavelength": 589, "thickness": 500}}, "method": {"name": "an absorption spectrum, for the crystal as relaxed in r²SCAN+rVV10", "program": "dft"}, "notes": ["The remaining notes are on the crystal's structure and ground state.", "The ground state's two gaps alone don't show whether spin–orbit coupling has inverted the bands.", "Without a U, the gap in r²SCAN+rVV10 of a compound with moments on an open d shell can be several times too narrow.", "The magnetic orders were compared without spin–orbit coupling, which is strong on Ir, and can change which is lowest.", "r²SCAN+rVV10 can choose the wrong magnetic order, or give one to a crystal that really has none."], "caution": "The crystal's structure or ground state is in some doubt; see the notes after the results.", "structure": {"cell": {"a": 10.111}, "sites": [["Cs", "8c", 0.25, 0.25, 0.25], ["Ir", "4a", 0, 0, 0], ["Cl", "24e", 0.231, 0, 0]], "relaxed_in": "r²SCAN+rVV10", "starting_structure": "a calculated one from the Materials Project"}, "ground_state": {"method": "r²SCAN+rVV10", "program": "dft", "energy_above_hull_meV_per_atom": 0, "magnetic_order": "ferromagnetic", "kind_of_order_is_decided_in_this_method": false}, "notes_on_the_results": {"notes": ["It stopped with an error.", "The remaining notes are on the crystal's structure and ground state.", "A distortion to a lower symmetry strains the crystal by up to 0.3%, which is averaged out in the structure that is given.", "Spin–orbit coupling takes the ground state's largest spin moment from 0.56 to 0.29 μB."]}, "run_times": {"this_calculation": ["r²SCAN+rVV10 single point with independent-particle optics, stopped by an error, 3 runs (9 atoms, 196 k-points, 52 empty bands, spin-polarised): 21 to 52 s each on 16 vCPUs (AMD EPYC), summing to 99 s.", "r²SCAN+rVV10 single point with independent-particle optics (9 atoms, 196 k-points, 1 k-point for the optics, 18 empty bands, spin-polarised): 23 s on 16 vCPUs (AMD EPYC).", "Together these used 33 vCPU-minutes."]}}